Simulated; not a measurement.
{"formula": "CrZn4", "space_group": "I4/m", "property": "magnetic ground state among collinear orders", "method": {"name": "r²SCAN", "program": "dft", "known_error": "On metals of V to Ni other than oxides and halides in our tests, it told rightly whether a magnet has a net moment or is an antiferromagnet in 82 of 96, made strong magnets' net moments 14% too large on average, and gave moments to 13 of 22 that have no magnetic order. Its competing phases and elements may have used any of our builds. Put on one zero, their energies agreed within 0.13 meV per atom in nine of ten, but about one magnetic run in fifty ended in another state."}, "notes": ["The moments are spins alone, and a site's is that within a sphere whose radius is about 0.4 of its atom's shortest bond.", "Moments that are too large can reverse the polarisation's sign, as they do in iron.", "r²SCAN puts the magnetic metals Cr, Fe and Co too low in energy beside many of their compounds, so one that has been made can seem unstable, most of all where that element is among its competing phases.", "In our tests r²SCAN made most magnetic metals' net moments too large, a few by over half. A weak moment can be several times too large, and even a large one may not be real."], "caution": "Some of these results are doubtful; see the notes after them.", "structure": {"cell": {"a": 6.009, "c": 3.977}, "sites": [["Cr", "2a", 0, 0, 0], ["Zn", "8h", 0.2016, 0.412, 0]], "relaxed_in": "r²SCAN", "starting_structure": "a calculated one from the Alexandria database"}, "values": {"magnetic_order": "ferromagnetic", "kind_of_order_is_decided_in_this_method": true, "net_moment_μB_per_formula_unit": 3.82, "magnetisation_T": 0.62, "site_moments_μB": {"Cr": 3.56}, "spin_polarisation_at_fermi_level_percent": -13, "list_of_orders": [{"order": "parallel spins", "energy_meV_per_magnetic_atom": 0}, {"order": "spins opposed in none of the Cr–Cr pairs at 3.98 Å, 1/4 at 4.69 Å and half at 6.01 Å", "energy_meV_per_magnetic_atom": 44}, {"order": "spins opposed in none of the Cr–Cr pairs at 3.98 Å, half at 4.69 Å and all at 6.01 Å", "energy_meV_per_magnetic_atom": 72}, {"order": "spins opposed in all of the Cr–Cr pairs at 3.98 Å, half at 4.69 Å and all at 6.01 Å", "energy_meV_per_magnetic_atom": 105}]}, "ground_state": {"method": "r²SCAN", "program": "dft", "energy_above_hull_meV_per_atom": 96}, "notes_on_the_results": {"notes": ["By their coarse meshes of k-points, the list's energies can be several meV off.", "The polarisation is averaged over about 0.1 eV, and is negative since it favours the minority spin.", "This is the lowest state found from seven collinear starts. The list's distances and energies, per Cr, are from rougher runs with fewer k-points, on the structure relaxed from parallel spins. With the two compared states relaxed and with the full k-points, the best other state of this shape (spins opposed in none of the pairs at 3.98 Å, half at 4.69 Å and all at 6.01 Å) lies 78 meV per Cr higher. One opposed order ends in a cell of another shape, which differs from this one by a strain of up to 9%, and lies 52 meV per Cr above this state. That isn't a coupling of the spins. An order that turns over less often, as with two layers up and two down, or unevenly, as with one spin in four, lies closer to parallel spins, at +41 meV per Cr with the full k-points, but isn't counted as the best other state. The list leaves out further states, from +114 up."]}}